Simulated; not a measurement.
{"formula": "Hf3Mn2Cu", "space_group": "P4/mmm", "property": "magnetic ground state among collinear orders", "method": {"name": "r²SCAN", "program": "dft", "known_error": "On metals of V to Ni other than oxides and halides in our tests, it told rightly whether a magnet has a net moment or is an antiferromagnet in 82 of 96, made strong magnets' net moments 14% too large on average, and gave moments to 13 of 22 that have no magnetic order. Its competing phases and elements may have used any of our builds. Put on one zero, their energies agreed within 0.13 meV per atom in nine of ten, but about one magnetic run in fifty ended in another state."}, "notes": ["The moments are spins alone, and a site's is that within a sphere whose radius is about 0.4 of its atom's shortest bond.", "A label such as Hf1 counts that element's sites, in the structure's order.", "The values with spin–orbit coupling rest on a further run, with no atom moved and the spins started along c. All the others leave it out.", "Moments that are too large can reverse the polarisation's sign, as they do in iron.", "In our tests r²SCAN made most magnetic metals' net moments too large, a few by over half. A weak moment can be several times too large, and even a large one may not be real.", "r²SCAN's large moments on Mn made several metals' volumes over 5% too large in our tests."], "caution": "Some of these results are doubtful; see the notes after them.", "values": {"magnetic_order": "ferromagnetic", "kind_of_order_is_decided_in_this_method": true, "net_moment_μB_per_formula_unit": 4.51, "magnetisation_T": 0.5, "site_moments_μB": {"Hf1": -0.49, "Hf2": -0.36, "Mn": 3.38, "Cu": -0.04}, "spin_polarisation_at_fermi_level_percent": -36, "with_spin_orbit": {"sizes_of_spin_moments_μB": {"Hf": {"from": 0.37, "to": 0.5}, "Mn": 3.37}, "net_spin_moment_μB_per_formula_unit": 4.46}, "without_it_on_the_same_k_points": {"sizes_of_spin_moments_μB": {"Hf": {"from": 0.37, "to": 0.5}, "Mn": 3.36}, "net_spin_moment_μB_per_formula_unit": 4.42}, "list_of_orders": [{"order": "parallel spins", "energy_meV_per_magnetic_atom": 0}, {"order": "spins opposed in none of the Mn–Mn pairs at 3.19 Å, none at 3.57 Å and all at 6.76 Å", "energy_meV_per_magnetic_atom": 23}, {"order": "spins opposed in none of the Mn–Mn pairs at 3.19 Å, all at 3.57 Å and none at 6.76 Å", "energy_meV_per_magnetic_atom": 27}, {"order": "spins opposed in none of the Mn–Mn pairs at 3.19 Å, all at 3.57 Å and all at 6.76 Å", "energy_meV_per_magnetic_atom": 40}, {"order": "spins opposed in all of the Mn–Mn pairs at 3.19 Å, none at 3.57 Å and all at 6.76 Å", "energy_meV_per_magnetic_atom": 362}]}, "structure": {"cell": {"a": 3.193, "c": 10.336}, "sites": [["Hf", "1a", 0, 0, 0], ["Hf", "2g", 0, 0, 0.3395], ["Mn", "2h", 0.5, 0.5, 0.1729], ["Cu", "1d", 0.5, 0.5, 0.5]], "relaxed_in": "r²SCAN", "starting_structure": "a calculated one from the Alexandria database"}, "ground_state": {"method": "r²SCAN", "program": "dft", "energy_above_hull_meV_per_atom": 111}, "notes_on_the_results": {"notes": ["By their coarse meshes of k-points, the list's energies can be several meV off.", "The polarisation is averaged over about 0.1 eV, and is negative since it favours the minority spin.", "The opposed moments on Hf are too small to count in the order's name, and over 0.5 μB they would make it ferrimagnetic.", "This is the lowest state found from 22 collinear starts. The list's distances and energies, per Mn, are from rougher runs with fewer k-points, on one structure close to the final one. With the two compared states relaxed and with the full k-points, the best other state (spins opposed in none of the pairs at 3.19 Å, all at 3.57 Å and none at 6.76 Å) lies 13.5 meV per Mn higher. The list leaves out further states, from +283 up.", "The best other state has relaxed into a structure that differs from the ground state's by a strain of up to 1.9% and shifts of up to 0.04 Å. A start with parallel spins that is relaxed from there reaches no clearly lower form."]}}